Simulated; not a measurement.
{"series": "Grain boundaries in Ni (fcc): twist on (111)", "what_changes": "the twist angle", "about": "These values are gathered from the members' own records, and the series may have further members that aren't given here. A pair of members is compared in the methods that have both. The methods disagree on it if two put it in opposite orders, each by more than any stated margin, and it's otherwise too close to tell if one is within that margin. Signs are counted likewise. A percentage is null where the mean size is within the margin. Agreement between methods doesn't show that they're right.", "quantities": [{"quantity": "the boundary's energy, in J/m²", "methods_and_checks": ["DFT at 0 K in the DFT code, on the lowest form that a search with potentials found, but for any that was set aside. The parted faces keep the boundary's repeat, with no larger reconstruction, and may keep part of the boundary. This sort missed its lab check, of clean boundaries in metals. The median of three of our higher-energy boundaries stood for a polycrystal. The energies were measured hot, and ours are at 0 K. Works of separation are unchecked."], "members": [{"member": "21.8°, Σ21 (111) twist boundary"}, {"member": "38.2°, Σ7 (111) twist boundary"}, {"member": "60.0°, Σ3 (111)[1-10] symmetric tilt boundary"}]}, {"quantity": "the work of separation, in J/m²", "methods_and_checks": ["DFT at 0 K in the DFT code, on the lowest form that a search with potentials found, but for any that was set aside. The parted faces keep the boundary's repeat, with no larger reconstruction, and may keep part of the boundary. This sort missed its lab check, of clean boundaries in metals. The median of three of our higher-energy boundaries stood for a polycrystal. The energies were measured hot, and ours are at 0 K. Works of separation are unchecked."], "members": [{"member": "21.8°, Σ21 (111) twist boundary"}, {"member": "38.2°, Σ7 (111) twist boundary"}, {"member": "60.0°, Σ3 (111)[1-10] symmetric tilt boundary"}]}, {"quantity": "the excess volume, in Å³/Å²", "methods_and_checks": ["DFT at 0 K in the DFT code, on the lowest form that a search with potentials found, but for any that was set aside. The parted faces keep the boundary's repeat, with no larger reconstruction, and may keep part of the boundary. This sort missed its lab check, of clean boundaries in metals. The median of three of our higher-energy boundaries stood for a polycrystal. The energies were measured hot, and ours are at 0 K. Works of separation are unchecked."], "members": [{"member": "21.8°, Σ21 (111) twist boundary"}, {"member": "38.2°, Σ7 (111) twist boundary"}, {"member": "60.0°, Σ3 (111)[1-10] symmetric tilt boundary"}]}]}